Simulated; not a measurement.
{"formula": "SnP2", "space_group": "Pa-3", "property": "relaxed structure and formation energy", "method": {"name": "r²SCAN", "program": "dft", "known_error": "On compounds other than oxides and halides in our tests, it missed measured formation enthalpies by 0.06 eV per atom and volumes by 1.6% on average. Its competing phases and elements may have used any of our builds. Put on one zero, their energies agreed within 0.13 meV per atom in nine of ten, but about one magnetic run in fifty ended in another state."}, "notes": ["A learned potential took the relaxation's first steps, and DFT finished it. No distortion of lower symmetry was looked for, except any that an order of spins or orbitals brings, so the crystal may be unstable against one.", "The hull is built from a list of measured and predicted phases of these elements, in the same method. Most of those were relaxed by a learned potential and then loosely by DFT, which in a few left the potential's cell as it was.", "The states at the Fermi level are averaged over about 0.1 eV.", "The formation energy is relative to grey Sn and black P (measured enthalpies usually start from red P or else from white P, which lies higher).", "r²SCAN puts grey tin, the reference for Sn, about 0.1 eV per atom too far below white tin, the metal (against the real difference in Mehl et al., arXiv:2010.07168). So a metal's formation energy can be about 0.1 eV too high for each Sn atom, as our fit to measured intermetallics also finds, with a wide scatter. That changes its energy above the hull only where elemental Sn is a competing phase."], "structure": {"cell": {"a": 6.322}, "sites": [["Sn", "4a", 0, 0, 0], ["P", "8c", 0.4023, 0.4023, 0.4023]], "relaxed_in": "r²SCAN", "before_relaxation": {"source": "a guess, made by putting other elements into another crystal's structure, and relaxing or resizing it with learned potentials", "space_group": "Pa-3", "cell": {"a": 6.378}, "sites": [["Sn", "4a", 0, 0, 0], ["P", "8c", 0.4037, 0.4037, 0.4037]]}}, "values": {"formation_energy_eV_per_atom": -0.038, "energy_above_hull_meV_per_atom": 4, "cohesive_energy_eV_per_atom": 3.38, "band_gap_eV": 0.0, "states_at_fermi_level_per_eV_per_atom": 0.19, "unenhanced_sommerfeld_coefficient_mJ_per_K2_per_mol_of_atoms": 0.45, "density_g_per_cm3": 4.75, "volume_Å3_per_atom": 21.06, "magnetic_order": "none", "formation_energy_with_spin_orbit_eV_per_atom": -0.034, "band_gap_with_spin_orbit_eV": 0.0, "states_at_fermi_level_with_spin_orbit_per_eV_per_atom": 0.19, "dimensions_of_bonding": 3, "is_polar": false, "nearest_neighbours_Å": {"P–P": 2.14, "Sn–P": 2.69}, "neighbours": {"Sn": "6 P at 2.69 Å [SnP₆ octahedron, angles 87 to 93°]", "P": "1 P at 2.14 Å and 3 Sn at 2.69 Å"}, "lowest_mixture_of_other_formulas": [{"formula": "SnP", "space_group": "P-3", "share_of_atoms": 0.667, "formation_energy_eV_per_atom": -0.053, "structure_is_from": "our own calculations"}, {"formula": "P", "space_group": "P2/c", "share_of_atoms": 0.333, "formation_energy_eV_per_atom": -0.02, "lies_below_the_elements_reference": true}], "energy_above_that_mixture_meV_per_atom": 4}, "notes_on_the_results": {"notes": ["The values with spin–orbit coupling rest on a further run, with no atom moved. All the others leave it out. The coupling's change in the states at the Fermi level is only rough, above all near a band's edge, since its tetrahedra aren't corrected for the bands' curvature.", "Through its 6 P, Sn shares corners with 12 Sn (Sn–P–Sn 112°).", "Learned potentials relaxed some other structures of this formula and put them higher, and DFT didn't calculate them. The nearest is in space group Pbam, and is estimated to lie about 120 meV per atom higher.", "The relaxed crystal is itself among the listed phases, one built by analogy with a form of SiP₂.", "No moments survive from a start with parallel spins.", "It has no gap, as the valence and conduction bands overlap, by at least 0.66 eV.", "With spin–orbit coupling it has no gap, as the valence and conduction bands overlap by at least 0.65 eV. Without it there is none, as they overlap by at least 0.66 eV. The two overlaps come from different k-points, so a change in them needn't all be the coupling's."]}, "run_times": {"relaxation_and_ground_state": ["The learned potential PET-MAD, first guess at the structure, which DFT may not use (12 atoms): 8 s on 4 vCPUs (AMD EPYC).", "r²SCAN single point, 4 runs (12 atoms): from 6 s (128 k-points, light settings) to 10 s (432 k-points) on 4 vCPUs (AMD EPYC), summing to 31 s.", "r²SCAN relaxation (12 atoms, 128 k-points, 5 steps): 14 s on 4 vCPUs (AMD EPYC).", "r²SCAN single point with band energies, 2 runs (12 atoms, 250 k-points): 7 s (bands at 195 k-points) and 8 s (bands at 60 k-points) on 16 vCPUs (AMD EPYC).", "r²SCAN single point with band energies, 2 runs (12 atoms, 250 k-points): 7 s (bands at 4 k-points) and 8 s (bands at 6 k-points) on 4 vCPUs (AMD EPYC).", "r²SCAN single point with density of states (12 atoms, 5×5×5 k-mesh, 10×10×10 k-mesh for the density of states): 9 s on 16 vCPUs (AMD EPYC).", "r²SCAN+SOC single point with density of states (12 atoms, 5×5×5 k-mesh, 10×10×10 k-mesh for the density of states): 15 s on 16 vCPUs (AMD EPYC).", "r²SCAN+SOC single point with band energies, 2 runs (12 atoms, 5×5×5 k-mesh, bands at 9 k-points): 6 to 7 s each on 16 vCPUs (AMD EPYC).", "Together these used 18 vCPU-minutes."]}}